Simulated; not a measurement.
{"formula": "Hf5Ir3", "space_group": "P6_122", "property": "orbital make-up of the electronic states", "method": {"name": "r²SCAN, with Löwdin's projections of the states", "program": "our DFT code", "known_error": "In our tests on 61 crystals, our DFT code and VASP agreed within 0.05 eV on a centre and 1 point on a share nine times in ten, but another choice of orbitals often changes a share by 10 to 60% of itself, and typically moves a centre by 0.1 eV, or by 0.3 for an early metal's d and 0.7 for a metal's p."}, "notes": ["Our DFT code projects the states on free atoms' orbitals, made orthogonal by Löwdin's method, and our own script averages over energy, so counts and shares are approximate.", "A shell's centre is the mean energy of the middle 80% of its filled states, over all its element's atoms, and its marks are the means around their 10% and 90% points. Its count includes its share of the bonds, so a formally empty shell has one too.", "Energies are from the Fermi level, and states are counted down to −12 eV, or −17 for Hf 5d. A shell may have gaps between its marks, so its centre is a mean and needn't be a level. Weight in a distant band can pull a mark far out, and the centre too.", "Densities of states are of both spins, and are converged to about 5%, except beside narrow peaks and in dips. Those at the Fermi level are averaged over about 0.1 eV, so beside a steep edge they take in its tail.", "The rest of the states lies in shells that aren't named, such as most elements' outer s, or in no orbital, as between the atoms. Most metals' empty p shells aren't projected on, so their neighbours' counts and shares take in part of that weight.", "These states are calculated without spin–orbit coupling, which would split Hf 5d and Ir 5d."], "structure": {"cell": {"a": 7.881, "c": 16.922}, "sites": [["Hf", "6a", 0.2497, 0, 0], ["Hf", "6b", 0.3793, 0.7586, 0.25], ["Hf", "6b", 0.6564, 0.3128, 0.25], ["Hf", "12c", 0.0105, 0.2374, 0.9922], ["Ir", "6a", 0.6209, 0, 0], ["Ir", "12c", 0.0273, 0.4193, 0.1906]], "relaxed_in": "r²SCAN", "starting_structure": "a calculated one from the Materials Cloud three-dimensional crystals database, as copied in the data set Massive Atomic Diversity"}, "values": {"filled_shells": {"Hf 5d": {"electrons_per_atom": 3.0, "centre_eV": -2.61, "lower_mark_eV": -5.0, "upper_mark_eV": -0.4}, "Ir 5d": {"electrons_per_atom": 7.9, "centre_eV": -3.4, "lower_mark_eV": -4.8, "upper_mark_eV": -1.9}}, "states_at_the_fermi_level_per_eV_per_atom": 0.8, "mean_states_per_eV_per_atom_in_ranges_from_the_fermi_level": {"−1.5 to 0 eV": 0.67, "−0.3 to 0 eV": 0.71, "0 to 0.3 eV": 0.77, "0 to 1.5 eV": 0.8}, "shares_at_the_fermi_level_percent": {"Hf 5d": 67, "Ir 5d": 13, "the rest": 20}, "states_at_the_fermi_level_per_eV_per_atom_of_its_element": {"Hf 5d": 0.86, "Ir 5d": 0.27}}, "ground_state": {"method": "r²SCAN", "program": "our DFT code", "energy_above_hull_meV_per_atom": 4, "magnetic_order": "none"}, "notes_on_the_results": {"notes": ["Within 1.5 eV of the Fermi level the density of states, per eV and atom and averaged over about 0.1 eV, is highest (1.25) at +1.30 eV. Within 1.5 eV of the Fermi level it is lowest (0.46) at +0.75 eV."]}, "run_times": {"this_property": ["Our DFT code, r²SCAN single point with density of states (48 atoms, 75 k-points, 400-point k-mesh for the density of states): 23 min on 16 vCPUs (Intel Xeon)."]}}